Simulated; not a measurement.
{"formula": "LaB2C2", "space_group": "P4/mbm", "property": "phonon spectrum", "method": {"name": "harmonic phonons by finite displacements in r²SCAN", "program": "The DFT code for the forces and phonopy 4.13 for the interpolation, with our own scripts for the force constants and sums", "known_error": "In our tests on crystals that r²SCAN makes metals without moments, the entropy at 298 K was typically 2% from the measured one and at worst 13% too low (13 crystals), the highest optical frequency at Γ, without any longitudinal shift, typically 4% and at worst 14% (14), and the zone's boundary wasn't tested."}, "notes": ["The force constants are from frozen waves at 7 distinct wavevectors, on a superlattice that is at least 13 Å across.", "The electrons are smeared by 0.15 eV, which weakens any anomaly that comes from the Fermi surface.", "The sums over the modes are given whether or not the crystal survives to each temperature, and leave out anharmonicity, thermal expansion and the electrons' part.", "The k-points can move a metal's low modes far: in our tests a denser mesh raised one by half in one metal, and made a large imaginary one real in another.", "An instability that the Fermi surface causes between the calculated wavevectors could be missed, as could a weak one to a uniform strain.", "The Debye temperature is that of a Debye spectrum with the same mean frequency, and can lie far from the usual one, which rests on the sound waves.", "The dispersion's lines are in the reciprocal axes of the conventional cell, and run from Γ up to the wave that doubles the primitive cell. A point with * is interpolated, which is least sure for the lowest branches, and can make a real mode imaginary."], "structure": {"cell": {"a": 5.39, "c": 4}, "sites": [["La", "2a", 0, 0, 0], ["B", "4h", 0.1379, 0.6379, 0.5], ["C", "4h", 0.339, 0.839, 0.5]], "relaxed_in": "r²SCAN", "starting_structure": "a measured one from the Crystallography Open Database"}, "values": {"has_imaginary_modes": false, "highest_frequency_cm-1": 1284, "optical_frequencies_at_gamma_cm-1": [121, 136, 136, 225, 225, 246, 293, 385, 422, 422, 504, 504, 587, 610, 615, 766, 788, 788, 814, 874, 894, 894, 915, 1120, 1135, 1135, 1284], "frequencies_at_zone_boundary_cm-1": {"X": [101, 101, 111, 111, 129, 129, 273, 273, 371, 371, 407, 407, 468, 468, 507, 507, 608, 608, 617, 617, 820, 820, 885, 885, 948, 948, 1131, 1131, 1219, 1219], "M": [106, 106, 108, 108, 149, 149, 290, 290, 358, 358, 362, 362, 418, 418, 579, 579, 616, 616, 631, 631, 729, 729, 857, 857, 1017, 1017, 1126, 1126, 1223, 1223], "A": [106, 106, 117, 117, 141, 141, 278, 278, 355, 355, 394, 394, 484, 484, 591, 591, 605, 605, 607, 607, 731, 731, 860, 860, 1008, 1008, 1120, 1120, 1224, 1224], "Z": [107, 107, 139, 139, 141, 173, 209, 209, 297, 311, 365, 411, 411, 457, 457, 611, 611, 624, 745, 788, 790, 790, 870, 902, 902, 906, 1116, 1132, 1132, 1283], "R": [110, 110, 123, 123, 148, 148, 283, 283, 365, 365, 419, 419, 467, 467, 508, 508, 609, 609, 618, 618, 815, 815, 878, 878, 954, 954, 1132, 1132, 1222, 1222]}, "dispersion_cm-1": {"(ζ, 0, 0)": {"ζ = 0": [0, 0, 0, 121, 136, 136, 225, 225, 246, 293, 385, 422, 422, 504, 504, 587, 610, 615, 766, 788, 788, 814, 874, 894, 894, 915, 1120, 1135, 1135, 1284], "ζ = 1/4*": [55, 74, 100, 120, 130, 136, 251, 269, 290, 316, 413, 415, 420, 486, 488, 570, 597, 613, 682, 726, 806, 830, 844, 907, 924, 945, 1119, 1137, 1165, 1266], "ζ = 1/2": [101, 101, 111, 111, 129, 129, 273, 273, 371, 371, 407, 407, 468, 468, 507, 507, 608, 608, 617, 617, 820, 820, 885, 885, 948, 948, 1131, 1131, 1219, 1219]}, "(ζ, ζ, 0)": {"ζ = 0": [0, 0, 0, 121, 136, 136, 225, 225, 246, 293, 385, 422, 422, 504, 504, 587, 610, 615, 766, 788, 788, 814, 874, 894, 894, 915, 1120, 1135, 1135, 1284], "ζ = 1/4*": [72, 86, 118, 121, 121, 143, 256, 268, 291, 393, 407, 414, 461, 465, 470, 495, 609, 619, 683, 715, 748, 836, 837, 859, 977, 978, 1119, 1129, 1188, 1254], "ζ = 1/2": [106, 106, 108, 108, 149, 149, 290, 290, 358, 358, 362, 362, 418, 418, 579, 579, 616, 616, 631, 631, 729, 729, 857, 857, 1017, 1017, 1126, 1126, 1223, 1223]}, "(0, 0, ζ)": {"ζ = 0": [0, 0, 0, 121, 136, 136, 225, 225, 246, 293, 385, 422, 422, 504, 504, 587, 610, 615, 766, 788, 788, 814, 874, 894, 894, 915, 1120, 1135, 1135, 1284], "ζ = 1/4*": [77, 77, 124, 126, 137, 137, 219, 219, 268, 302, 375, 415, 415, 483, 483, 599, 612, 619, 759, 789, 789, 798, 872, 898, 898, 910, 1118, 1133, 1133, 1283], "ζ = 1/2": [107, 107, 139, 139, 141, 173, 209, 209, 297, 311, 365, 411, 411, 457, 457, 611, 611, 624, 745, 788, 790, 790, 870, 902, 902, 906, 1116, 1132, 1132, 1283]}}, "density_of_states": {"bin_width_cm-1": 100, "percent_of_modes": [3, 17, 8, 6, 15, 4, 11, 5, 10, 6, 1, 8, 5]}, "mean_frequency_cm-1": 573, "mean_frequency_by_element_cm-1": {"La": 125, "B": 698, "C": 672}, "debye_temperature_of_the_mean_frequency_K": 1099, "widest_gap_cm-1": 98, "branch_groups": [{"branches": 6, "range_cm-1": [0, 173], "kinetic_energy_percent": {"La": 97}}, {"branches": 20, "range_cm-1": [209, 1017], "kinetic_energy_percent": {"B": 51, "C": 48}}, {"branches": 4, "range_cm-1": [1115, 1284], "kinetic_energy_percent": {"C": 57, "B": 43}}], "zero_point_energy_meV_per_atom": 106.6, "vibrational_free_energy_meV_per_atom": {"50 K": 106, "100 K": 105, "200 K": 99, "298 K": 88, "600 K": 26, "1000 K": -106}, "vibrational_entropy_J_per_K_mol_atoms": {"50 K": 0.9, "100 K": 3.3, "200 K": 8.5, "298 K": 13.4, "600 K": 25.8, "1000 K": 37.1}, "isochoric_heat_capacity_J_per_K_mol_atoms": {"50 K": 2.1, "100 K": 5.1, "200 K": 10.3, "298 K": 14.3, "600 K": 20.7, "1000 K": 23.2}, "isochoric_specific_heat_at_298_K_J_per_g_K": 0.388, "mean_on_site_force_constant_N_per_m": {"La": 144, "B": 361, "C": 391}, "rms_displacement_along_one_axis_at_298_K_Å": {"La": 0.064, "B": 0.065, "C": 0.065}, "rms_displacement_along_one_axis_at_0_K_Å": {"La": 0.032, "B": 0.053, "C": 0.052}, "rms_displacement_by_axis_at_298_K_Å": {"La": {"c": 0.064, "perpendicular to c": 0.064}, "B": {"c": 0.078, "perpendicular to c": 0.057}, "C": {"c": 0.082, "perpendicular to c": 0.055}}}, "ground_state": {"method": "r²SCAN", "program": "dft", "energy_above_hull_meV_per_atom": 0, "magnetic_order": "none"}, "notes_on_the_results": {"notes": ["The zone's boundary is listed only where a wave doubles the cell. The softest mode there has 94% of its kinetic energy on La, and moves the atoms mostly along c. La moves furthest."]}, "run_times": {"this_property": ["r²SCAN single point (10 atoms, 1,024 k-points): 16 s on 4 vCPUs (AMD EPYC).", "r²SCAN single point, 34 runs: from 17 s (10 atoms, 1,024 k-points) to 2.0 min (40 atoms, 256 k-points) on 16 vCPUs (AMD EPYC), summing to 28 min.", "phonopy, phonon spectrum and thermal properties from given force constants (10 atoms): 2 s on 4 vCPUs (AMD EPYC).", "phonopy, phonon density of states from given force constants (10 atoms): 2 s on 4 vCPUs (AMD EPYC).", "phonopy, phonon dispersion from given force constants (10 atoms): 2 s on 4 vCPUs (AMD EPYC).", "Together these used 7.6 vCPU-hours."]}}